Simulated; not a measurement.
{"formula": "Li2MnUSe4", "space_group": "P2/m", "property": "band gap", "method": {"name": "HSE06, without phonons or spin–orbit coupling", "program": "dft", "known_error": "We have no test on such magnets, and in our tests on four magnetic dioxides of actinides HSE06 missed the measured gap by 0.3 eV on average."}, "notes": ["The least direct gap is taken within one spin.", "HSE06's band edges were sought on its k-mesh, at points where the ground state's bands lie at or near their edges, and where its own levels pointed to a narrower gap. So a place that symmetry doesn't fix is usually taken from those bands, and is only rough.", "HSE06 can hold up moments and open a false gap in a compound that is really a metal, as many with one d electron or a mixed valence are.", "HSE06 with spin–orbit coupling isn't set up here for magnets.", "Spin–orbit coupling, which is left out, splits a partly filled f shell, and may change this gap markedly.", "Coordinates of k are in the reciprocal axes of the conventional cell.", "The remaining notes are on the crystal's structure and ground state.", "A partly filled 5f shell has several states in r²SCAN, and a calculation can end in one that is up to 0.1 eV per atom above the lowest, with another gap and another ranking of the magnetic orders.", "The ground state's moments on uranium are the spins alone, without the orbital moments that spin–orbit coupling brings. The real moments on uranium, and their order, may be quite different, or they may vanish.", "r²SCAN puts the filled 5f levels of uranium too high and the empty ones too low, so the real gap may be much wider than r²SCAN's.", "r²SCAN can choose the wrong magnetic order, or give one to a crystal that really has none."], "values": {"band_gap_eV": 1.73, "gap_type": "indirect", "valence_top_at": "near k = (0.33, 0.2, 0.33)", "conduction_bottom_at": "Γ", "least_direct_gap_eV": 1.78, "least_direct_gap_at": "Γ", "band_gap_with_spin_orbit_eV": null}, "structure": {"cell": {"a": 6.764, "b": 4.028, "c": 6.842, "beta": 108.97}, "sites": [["Li", "1a", 0, 0, 0], ["Li", "1e", 0.5, 0.5, 0], ["Mn", "1f", 0, 0.5, 0.5], ["U", "1g", 0.5, 0, 0.5], ["Se", "2m", 0.2375, 0, 0.7392], ["Se", "2n", 0.2424, 0.5, 0.2442]], "relaxed_in": "r²SCAN", "starting_structure": "a calculated one from the Alexandria database"}, "ground_state": {"method": "r²SCAN", "program": "dft", "energy_above_hull_meV_per_atom": 17, "band_gap_eV": 0.49, "magnetic_order": "ferromagnetic"}, "notes_on_the_results": {"notes": ["Both edges belong to the majority spin."]}, "run_times": {"this_property": ["HSE06 single point with band energies, 3 runs (8 atoms, 45 k-points, spin-polarised): from 1.8 min (bands at 1 k-point) to 6.9 min (bands at 8 k-points) on 16 vCPUs, summing to 13 min.", "PBEsol+U single point, with its SCF unconverged (8 atoms, 18 k-points, spin-polarised): 40 s on 4 vCPUs (Intel Xeon).", "PBEsol+U single point, 2 runs (8 atoms, 18 k-points, spin-polarised): 9 to 62 s each on 4 vCPUs (Intel Xeon).", "PBEsol+U search for the lowest filling of the orbitals (8 atoms, 18 k-points, spin-polarised, light settings): 5.0 min on 4 vCPUs (Intel Xeon).", "Together these used 3.8 vCPU-hours."]}}